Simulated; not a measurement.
{"formula": "Sr3MnSn2O9", "space_group": "P-3m1", "property": "electric field gradients and quadrupole couplings", "method": {"name": "r²SCAN+U (U = 1.7 eV on Mn)", "program": "dft", "known_error": "In our tests on 74 crystals, none a known magnet or with a U, 83 quadrupole couplings lay typically 10% from the measured ones, but small ones can be far off, and in four salts with nearly degenerate d orbitals Fe's Mössbauer splittings were mostly 1.6 to 3 times too large."}, "notes": ["The gradients are for atoms at rest. Vzz is the tensor's principal value of largest size. A coupling is the size of eQVzz/h, for the isotope's tabulated quadrupole moment Q (Stone, IAEA, INDC(NDS)-0833, 2021). A site's number counts its element's sites in the structure's order.", "Spin–orbit coupling is left out, which can move the gradients at and beside Sn. In our tests it moved some heavy elements' by next to nothing, and Bi's in Bi₂Se₃ by over half.", "The gradients are those of the magnetic state, whose order, uneven filling of the orbitals or slight distortion can give a site a gradient or an asymmetry that the structure's symmetry forbids. Where it makes a site's atoms differ, the largest is given. An NQR line leaves out the hyperfine field of that order, which would split it.", "The remaining notes are on the crystal's structure and ground state.", "In our tests on oxides, the gap in r²SCAN with a U missed measured ones by 0.5 eV on average, and was about as often too wide as too narrow.", "r²SCAN+U can choose the wrong magnetic order, or give one to a crystal that really has none."], "values": {"sites": {"Sr1": {"Vzz_1e21_V_per_m2": -0.71, "asymmetry": 0.0, "isotope": "87Sr", "quadrupole_coupling_size_MHz": 5.2, "highest_NQR_line_MHz": 0.867}, "Sr2": {"Vzz_1e21_V_per_m2": 0.47, "asymmetry": 0.01, "isotope": "87Sr", "quadrupole_coupling_size_MHz": 3.44, "highest_NQR_line_MHz": 0.573}, "Mn": {"Vzz_1e21_V_per_m2": 0.33, "asymmetry": 0.03, "Vzz_axis": "along c", "isotope": "55Mn", "quadrupole_coupling_size_MHz": 2.66, "highest_NQR_line_MHz": 0.797}, "Sn": {"Vzz_1e21_V_per_m2": -0.38, "asymmetry": 0.03}, "O1": {"Vzz_1e21_V_per_m2": 9.39, "asymmetry": 0.02, "isotope": "17O", "quadrupole_coupling_size_MHz": 5.81, "highest_NQR_line_MHz": 1.74}, "O2": {"Vzz_1e21_V_per_m2": 11.0, "asymmetry": 0.01, "isotope": "17O", "quadrupole_coupling_size_MHz": 6.79, "highest_NQR_line_MHz": 2.04}}}, "structure": {"cell": {"a": 5.617, "c": 6.883}, "sites": [["Sr", "1a", 0, 0, 0], ["Sr", "2d", "1/3", "2/3", 0.3381], ["Mn", "1b", 0, 0, 0.5], ["Sn", "2d", "1/3", "2/3", 0.8263], ["O", "3e", 0.5, 0, 0], ["O", "6i", 0.1606, 0.8394, 0.6588]], "relaxed_in": "r²SCAN+U (U = 1.7 eV on Mn)", "starting_structure": "a calculated one from the Alexandria database"}, "ground_state": {"method": "r²SCAN+U", "program": "dft", "energy_above_hull_meV_per_atom": 42, "magnetic_order": "antiferromagnetic"}, "notes_on_the_results": {"notes": ["By Löwdin's projections, Mn's d orbitals hold 4.94 electrons, and dxy + dx²−y² − (dxz + dyz)/2 − dz² is 0.00, with z along the axis of Vzz. These counts move charge from anions to cations, so they compare only between sites with like neighbours, and to about 0.03 electron. A positive imbalance makes Vzz more positive, but uneven p orbitals, which aren't counted, often outweigh it."]}, "run_times": {"this_property": ["r²SCAN+U single point with electric field gradients (30 atoms, 144 k-points, spin-polarised): 62 s on 16 vCPUs (AMD EPYC).", "r²SCAN+U single point (30 atoms, 144 k-points, spin-polarised): 84 s on 16 vCPUs (AMD EPYC).", "Together these used 39 vCPU-minutes."]}}